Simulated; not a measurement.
{"formula": "Ba4SnTe5", "space_group": "I4/mmm", "property": "effective masses", "method": {"name": "r²SCAN+rVV10 without spin–orbit coupling or phonons, as the bare bands' conductivity masses, averaged over each edge's carriers at 300 K", "program": "The DFT code and BoltzTraP2 26.3.1", "known_error": "In our tests against HSE06 with spin–orbit coupling, r²SCAN's mean masses were 8% off for the electrons of 12 semiconductors and 13% off for the holes of nine, which were mostly too light."}, "notes": ["A carrier's mass is the harmonic mean over directions.", "The distance to the next band is the least at one k-point, among the states within 0.1 eV of the edge.", "Spin–orbit coupling on its heavy atoms can change the masses markedly.", "Values are capped at 50 mₑ. A heavier mass is only rough, and the interpolation's noise can make it far too light.", "Coordinates of k are in the reciprocal axes of the conventional cell.", "The remaining notes are on the crystal's structure and ground state.", "Without spin–orbit coupling, a narrow gap in r²SCAN+rVV10 of a compound of Sb, Te, Hg or Tl can be too wide as well as too narrow.", "With spin–orbit coupling a gap in r²SCAN+rVV10 is usually too narrow, so it needn't be nearer the real one than the gap without."], "structure": {"cell": {"a": 4.884, "c": 34.498}, "sites": [["Ba", "4e", 0, 0, 0.1985], ["Ba", "4e", 0, 0, 0.4023], ["Sn", "2a", 0, 0, 0], ["Te", "2b", 0, 0, 0.5], ["Te", "4e", 0, 0, 0.0953], ["Te", "4e", 0, 0, 0.3003]], "relaxed_in": "r²SCAN+rVV10", "starting_structure": "a calculated one from the Alexandria database"}, "values": {"electron_mass_mₑ": 0.24, "electron_masses_by_direction_mₑ": {"in the ab plane": 0.16, "along c": "over 50"}, "electron_density_of_states_mass_mₑ": 0.82, "effective_density_of_conduction_states_at_300_K_per_cm3": 1.9e+19, "conduction_bottom_at": "zone-boundary point k = (0.5, 0, 0.5)", "distance_to_the_next_conduction_band_eV": 0.28, "hole_mass_mₑ": 0.25, "hole_masses_by_direction_mₑ": {"in the ab plane": 0.17, "along c": "over 50"}, "hole_density_of_states_mass_mₑ": 0.89, "effective_density_of_valence_states_at_300_K_per_cm3": 2.1e+19, "valence_top_at": "zone-boundary point k = (0.5, 0, 0.5)", "distance_to_the_next_valence_band_eV": 0.64}, "ground_state": {"method": "r²SCAN+rVV10", "program": "dft", "energy_above_hull_meV_per_atom": 48, "magnetic_order": "none"}, "notes_on_the_results": {"notes": ["Electrons, whose edge lies at the zone-boundary point k = (0.5, 0, 0.5): 0.16 mₑ in the ab plane and 2800 along c, with a harmonic mean of 0.24. Their density-of-states mass, with all bands and valleys, is 0.82 mₑ. At the edge's own wavevector, the next band lies 0.30 eV higher. Among the states within 0.1 eV of the edge, that vertical distance falls to about 0.28 eV.", "Holes, whose edge lies at the zone-boundary point k = (0.5, 0, 0.5): 0.17 mₑ in the ab plane and 790 along c, with a harmonic mean of 0.25. Their density-of-states mass, with all bands and valleys, is 0.89 mₑ. At the edge's own wavevector, the next band lies 0.74 eV lower. Among the states within 0.1 eV of the edge, that vertical distance falls to about 0.64 eV.", "The remaining notes are on the crystal's structure and ground state.", "Another structure of this formula, one from Alexandria in space group I4, lies 14 meV per atom below the crystal."]}, "run_times": {"this_property": ["r²SCAN+rVV10 single point with band energies, 2 runs (10 atoms, 25 k-points): 7 s (bands at 2 k-points) and 13 s (bands at 22 k-points) on 4 vCPUs (AMD EPYC).", "r²SCAN+rVV10 single point with band energies, 5 runs (10 atoms, 25 k-points): from 14 s (bands at 89 k-points) to 24 s (bands at 320 k-points) on 16 vCPUs (AMD EPYC), summing to 94 s.", "BoltzTraP2, band interpolation and Boltzmann transport (10 atoms, 7 bands, 594 irreducible k-points): 18 s on 4 vCPUs (Intel Xeon).", "Together these used 28 vCPU-minutes."]}}